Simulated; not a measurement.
{"formula": "Sc3Ni7Ga2", "space_group": "R-3m", "property": "electric field gradients and quadrupole couplings", "method": {"name": "r²SCAN", "program": "our DFT code", "known_error": "In our tests on 74 crystals, 83 quadrupole couplings of various elements lay typically 10% from the measured ones, and within 25% four times in five, though small ones can be far off."}, "notes": ["The gradients are for atoms at rest. Vzz is the tensor's principal value of largest size. A coupling is the size of eQVzz/h, for the isotope's tabulated quadrupole moment Q (Stone, IAEA, INDC(NDS)-0833, 2021). A site's number counts its element's sites in the structure's order."], "caution": "Some of these results are doubtful; see the notes after them.", "values": {"sites": {"Sc1": {"Vzz_1e21_V_per_m2": 1.11, "asymmetry": 0.0, "isotope": "45Sc", "quadrupole_coupling_size_MHz": 5.88, "highest_NQR_line_MHz": 1.26}, "Sc2": {"Vzz_1e21_V_per_m2": 0.52, "asymmetry": 0.0, "isotope": "45Sc", "quadrupole_coupling_size_MHz": 2.79, "highest_NQR_line_MHz": 0.598}, "Ni1": {"Vzz_1e21_V_per_m2": -1.77, "asymmetry": 0.0, "isotope": "61Ni", "quadrupole_coupling_size_MHz": 6.93, "highest_NQR_line_MHz": 3.46}, "Ni2": {"Vzz_1e21_V_per_m2": -3.37, "asymmetry": 0.09, "isotope": "61Ni", "quadrupole_coupling_size_MHz": 13.2, "highest_NQR_line_MHz": 6.6}, "Ga": {"Vzz_1e21_V_per_m2": -7.52, "asymmetry": 0.0, "Vzz_axis": "along c", "isotope": "69Ga", "quadrupole_coupling_size_MHz": 31.1, "highest_NQR_line_MHz": 15.6}}}, "structure": {"cell": {"a": 4.948, "c": 23.027}, "sites": [["Sc", "3a", 0, 0, 0], ["Sc", "6c", 0, 0, 0.1404], ["Ni", "3b", 0, 0, 0.5], ["Ni", "18h", 0.1658, 0.8342, 0.2491], ["Ga", "6c", 0, 0, 0.3335]], "relaxed_in": "r²SCAN", "starting_structure": "a calculated one from the Alexandria database"}, "ground_state": {"method": "r²SCAN", "program": "our DFT code", "energy_above_hull_meV_per_atom": 34, "magnetic_order": "none"}, "notes_on_the_results": {"notes": ["By Löwdin's projections, Ga's p orbital along the axis of Vzz holds 1.00 electrons, and the two across it 0.85 each on average. These counts move charge from anions to cations, so they compare only between sites with like neighbours, and to about 0.03 electron. In our tests an imbalance of under 0.2 electron followed the gradient poorly.", "The gradient at Ni1 and Ni2 is less sure than the known error says. In our repeats of gradients over 0.3 × 10²¹ V/m² that passed our other checks, our DFT code's and VASP's sizes differed by over a quarter at 17 of 48 sites of Ni and 12 of 44 of Ir, against 4% of all others.", "At Sc1, Sc2, Ni1 and Ni2, a coarser mesh of k-points may change the gradient by up to a quarter, or by 0.04 × 10²¹ V/m² where it is small."]}, "run_times": {"this_property": ["Our DFT code, r²SCAN single point with electric field gradients (12 atoms, 1,323 k-points): 10 s on 16 vCPUs (AMD EPYC).", "Our DFT code, r²SCAN single point with electric field gradients (12 atoms, 675 k-points): 32 s on 4 vCPUs (AMD EPYC).", "Our DFT code, r²SCAN single point (12 atoms, 675 k-points): 43 s on 4 vCPUs (AMD EPYC).", "Together these used 7.7 vCPU-minutes."]}}